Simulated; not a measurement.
{"series": "The ions of MO2(OMe)2, in the gas", "what_changes": "the central atom, M", "about": "These values are gathered from the members' own records, and the series may have further members that aren't given here. A pair of members is compared in the methods that have both. The methods disagree on it if two put it in opposite orders, each by more than any stated margin, and it's otherwise too close to tell if one is within that margin. Signs are counted likewise. A percentage is null where the mean size is within the margin. Agreement between methods doesn't show that they're right.", "quantities": [{"quantity": "the vertical ionisation energy, in eV", "methods_and_checks": ["Single points in PySCF, in a triple-zeta basis with diffuse functions (quadruple zeta for CCSD(T)), on ωB97X-D3(BJ) structures, with a shared spin–orbit shift and, unless the value is vertical, zero-point energy. A member may never have been made. The check that follows covers only the members that are marked as within it. On 24 measured vertical ionisation energies of transition metals' compounds (d⁰ and d¹⁰ halides and oxides, metallocenes and two carbonyls), ωB97M-V is off by a mean of 0.22 eV (2.3%), which passes the limit of 5% that was set beforehand, as do its trends."], "members": [{"member": "MoO2(OMe)2", "note": "In the reference determinant of B2GP-PLYP-D3(BJ), MoO2(OMe)2⁺ at the neutral's structure is a mixture of spins (⟨S²⟩ is 0.91, against 0.75 for a pure doublet), which makes B2GP-PLYP-D3(BJ) less sure.", "ωB97M-V": 10.91, "PBE0-D3(BJ)": 10.52, "r²SCAN-D4": 10.17, "B2GP-PLYP-D3(BJ)": 10.84, "CCSD(T)": 10.87}, {"member": "WO2(OMe)2", "note": "In the reference determinant of B2GP-PLYP-D3(BJ), WO2(OMe)2⁺ at the neutral's structure is a mixture of spins (⟨S²⟩ is 0.91, against 0.75 for a pure doublet), which makes B2GP-PLYP-D3(BJ) less sure.", "ωB97M-V": 10.7, "PBE0-D3(BJ)": 10.45, "r²SCAN-D4": 10.13, "B2GP-PLYP-D3(BJ)": 10.95, "CCSD(T)": 10.75}], "agreement": {"margin": 0.05, "all methods": {"on_each_member's_sign": {"agree": 2, "disagree": 0}, "on_each_pair's_order": {"agree": 0, "disagree": 1}}, "PBE0-D3(BJ) against ωB97M-V": {"on_each_member's_sign": {"agree": 2, "disagree": 0}, "on_each_pair's_order": {"agree": 1, "disagree": 0}, "mean_difference": -0.32, "mean_absolute_difference_as_percent_of_the_mean_size": 3.0, "mean_absolute_difference_in_changes_between_members_as_percent_of_their_mean_size": 66.7}, "r²SCAN-D4 against ωB97M-V": {"on_each_member's_sign": {"agree": 2, "disagree": 0}, "on_each_pair's_order": {"agree": 0, "disagree": 0, "too_close_to_tell": 1}, "mean_difference": -0.655, "mean_absolute_difference_as_percent_of_the_mean_size": 6.1, "mean_absolute_difference_in_changes_between_members_as_percent_of_their_mean_size": 81.0}, "B2GP-PLYP-D3(BJ) against ωB97M-V": {"on_each_member's_sign": {"agree": 2, "disagree": 0}, "on_each_pair's_order": {"agree": 0, "disagree": 1}, "mean_difference": 0.09, "mean_absolute_difference_as_percent_of_the_mean_size": 1.5, "mean_absolute_difference_in_changes_between_members_as_percent_of_their_mean_size": 152.4}, "CCSD(T) against ωB97M-V": {"on_each_member's_sign": {"agree": 2, "disagree": 0}, "on_each_pair's_order": {"agree": 1, "disagree": 0}, "mean_difference": 0.005, "mean_absolute_difference_as_percent_of_the_mean_size": 0.4, "mean_absolute_difference_in_changes_between_members_as_percent_of_their_mean_size": 42.9}}}, {"quantity": "the adiabatic ionisation energy, in eV", "methods_and_checks": ["Single points in PySCF, in a triple-zeta basis with diffuse functions (quadruple zeta for CCSD(T)), on ωB97X-D3(BJ) structures, with a shared spin–orbit shift and, unless the value is vertical, zero-point energy. A member may never have been made. Each ion has the lowest form that any start reached. Other isomers weren't searched for, and may lie lower. The check that follows covers only the members that are marked as within it. On 23 measured adiabatic ionisation energies of transition metals' compounds (small oxides, carbonyls, Cp compounds and three monofluorides), ωB97M-V is off by a mean of 0.22 eV (2.9%), which passes the limit of 5% that was set beforehand, as do its trends."], "members": [{"member": "MoO2(OMe)2", "ωB97M-V": 10.18, "PBE0-D3(BJ)": 10.03, "r²SCAN-D4": 9.96, "B2GP-PLYP-D3(BJ)": 10.3, "CCSD(T)": 10.3}, {"member": "WO2(OMe)2", "ωB97M-V": 10.04, "PBE0-D3(BJ)": 9.91, "r²SCAN-D4": 9.84, "B2GP-PLYP-D3(BJ)": 10.15, "CCSD(T)": 10.15}], "agreement": {"margin": 0.05, "all methods": {"on_each_member's_sign": {"agree": 2, "disagree": 0}, "on_each_pair's_order": {"agree": 1, "disagree": 0}}, "PBE0-D3(BJ) against ωB97M-V": {"on_each_member's_sign": {"agree": 2, "disagree": 0}, "on_each_pair's_order": {"agree": 1, "disagree": 0}, "mean_difference": -0.14, "mean_absolute_difference_as_percent_of_the_mean_size": 1.4, "mean_absolute_difference_in_changes_between_members_as_percent_of_their_mean_size": 14.3}, "r²SCAN-D4 against ωB97M-V": {"on_each_member's_sign": {"agree": 2, "disagree": 0}, "on_each_pair's_order": {"agree": 1, "disagree": 0}, "mean_difference": -0.21, "mean_absolute_difference_as_percent_of_the_mean_size": 2.1, "mean_absolute_difference_in_changes_between_members_as_percent_of_their_mean_size": 14.3}, "B2GP-PLYP-D3(BJ) against ωB97M-V": {"on_each_member's_sign": {"agree": 2, "disagree": 0}, "on_each_pair's_order": {"agree": 1, "disagree": 0}, "mean_difference": 0.115, "mean_absolute_difference_as_percent_of_the_mean_size": 1.1, "mean_absolute_difference_in_changes_between_members_as_percent_of_their_mean_size": 7.1}, "CCSD(T) against ωB97M-V": {"on_each_member's_sign": {"agree": 2, "disagree": 0}, "on_each_pair's_order": {"agree": 1, "disagree": 0}, "mean_difference": 0.115, "mean_absolute_difference_as_percent_of_the_mean_size": 1.1, "mean_absolute_difference_in_changes_between_members_as_percent_of_their_mean_size": 7.1}}}, {"quantity": "the adiabatic electron affinity, in eV", "methods_and_checks": ["Single points in PySCF, in a triple-zeta basis with diffuse functions (quadruple zeta for CCSD(T)), on ωB97X-D3(BJ) structures, with a shared spin–orbit shift and, unless the value is vertical, zero-point energy. A member may never have been made. Each ion has the lowest form that any start reached. Other isomers weren't searched for, and may lie lower. The check that follows covers only the members that are marked as within it. On 36 measured adiabatic electron affinities of transition metals' compounds (mostly oxides and carbonyls, with only two halides), ωB97M-V is off by a mean of 0.20 eV (9.8%), which passes the limit of 12% that was set beforehand, as do its trends."], "members": [{"member": "MoO2(OMe)2", "ωB97M-V": 1.47, "PBE0-D3(BJ)": 1.31, "r²SCAN-D4": 1.15, "B2GP-PLYP-D3(BJ)": 1.09, "CCSD(T)": 1.29}, {"member": "WO2(OMe)2", "ωB97M-V": 0.96, "PBE0-D3(BJ)": 0.8, "r²SCAN-D4": 0.73, "B2GP-PLYP-D3(BJ)": 0.66, "CCSD(T)": 0.85}], "agreement": {"margin": 0.05, "all methods": {"on_each_member's_sign": {"agree": 2, "disagree": 0}, "on_each_pair's_order": {"agree": 1, "disagree": 0}}, "PBE0-D3(BJ) against ωB97M-V": {"on_each_member's_sign": {"agree": 2, "disagree": 0}, "on_each_pair's_order": {"agree": 1, "disagree": 0}, "mean_difference": -0.16, "mean_absolute_difference_as_percent_of_the_mean_size": 13.2, "mean_absolute_difference_in_changes_between_members_as_percent_of_their_mean_size": 0.0}, "r²SCAN-D4 against ωB97M-V": {"on_each_member's_sign": {"agree": 2, "disagree": 0}, "on_each_pair's_order": {"agree": 1, "disagree": 0}, "mean_difference": -0.275, "mean_absolute_difference_as_percent_of_the_mean_size": 22.6, "mean_absolute_difference_in_changes_between_members_as_percent_of_their_mean_size": 17.6}, "B2GP-PLYP-D3(BJ) against ωB97M-V": {"on_each_member's_sign": {"agree": 2, "disagree": 0}, "on_each_pair's_order": {"agree": 1, "disagree": 0}, "mean_difference": -0.34, "mean_absolute_difference_as_percent_of_the_mean_size": 28.0, "mean_absolute_difference_in_changes_between_members_as_percent_of_their_mean_size": 15.7}, "CCSD(T) against ωB97M-V": {"on_each_member's_sign": {"agree": 2, "disagree": 0}, "on_each_pair's_order": {"agree": 1, "disagree": 0}, "mean_difference": -0.145, "mean_absolute_difference_as_percent_of_the_mean_size": 11.9, "mean_absolute_difference_in_changes_between_members_as_percent_of_their_mean_size": 13.7}}}, {"quantity": "the peak of the total cross section for ionisation by electrons, in Å²", "methods_and_checks": ["The binary-encounter-Bethe (BEB) model, on PySCF's Hartree–Fock orbitals with its threshold moved to DFT's ionisation energy, or on G₀W₀'s levels from ωB97X-D3(BJ). Both have core potentials beyond Ne. On 1 measured peak cross section of a transition metal's compound, BEB on Hartree–Fock's levels is off by 0.30 Å² (2.0%), but that is too few to judge."], "members": [{"member": "MoO2(OMe)2", "BEB on Hartree–Fock's levels": 14.1, "BEB on G₀W₀'s levels": 16.9}, {"member": "WO2(OMe)2", "BEB on Hartree–Fock's levels": 14.2, "BEB on G₀W₀'s levels": 16.9}], "agreement": {"BEB on G₀W₀'s levels against BEB on Hartree–Fock's levels": {"on_each_member's_sign": {"agree": 2, "disagree": 0}, "on_each_pair's_order": {"agree": 0, "disagree": 0, "too_close_to_tell": 1}, "mean_difference": 2.75, "mean_absolute_difference_as_percent_of_the_mean_size": 19.4, "mean_absolute_difference_in_changes_between_members_as_percent_of_their_mean_size": 100.0}}}, {"quantity": "the mean static electronic polarisability, in Å³", "methods_and_checks": ["ωB97M-V without its VV10 term, in PySCF, with all electrons in x2c-TZVPPall and diffuse functions. The polarisability is the electronic part alone, from the dipole in small static fields. The check that follows covers only the members that are marked as within it. On 16 measured polarisabilities (of hydrides, halides, three metallocenes and OsO4), ωB97M-V is off by a mean of 0.31 Å³ (3.6%), which passes the limit of 6% that was set beforehand, as do its trends."], "members": [{"member": "MoO2(OMe)2", "ωB97M-V": 11.9}, {"member": "WO2(OMe)2", "ωB97M-V": 11.8}]}]}